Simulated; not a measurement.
{"formula": "Hf2Ti4C3S3", "space_group": "C2/c", "property": "electric field gradients and quadrupole couplings", "method": {"name": "r²SCAN", "program": "dft", "known_error": "In our tests on 74 crystals, 83 quadrupole couplings of various elements lay typically 10% from the measured ones, and within 25% four times in five, though small ones can be far off."}, "notes": ["The gradients are for atoms at rest. Vzz is the tensor's principal value of largest size. A coupling is the size of eQVzz/h, for the isotope's tabulated quadrupole moment Q (Stone, IAEA, INDC(NDS)-0833, 2021). A site's number counts its element's sites in the structure's order.", "Spin–orbit coupling is left out, which can move the gradients at and beside Hf. In our tests it moved some heavy elements' by next to nothing, and Bi's in Bi₂Se₃ by over half."], "caution": "Some of these results are doubtful; see the notes after them.", "values": {"sites": {"Hf": {"Vzz_1e21_V_per_m2": -1.8, "asymmetry": 0.58, "isotope": "177Hf", "quadrupole_coupling_size_MHz": 147, "highest_NQR_line_MHz": 30.3}, "Ti1": {"Vzz_1e21_V_per_m2": 1.13, "asymmetry": 0.61, "Vzz_axis": "at 67° to its shortest bond (to C)", "isotope": "49Ti", "quadrupole_coupling_size_MHz": 6.75, "highest_NQR_line_MHz": 1.39}, "Ti2": {"Vzz_1e21_V_per_m2": 1.12, "asymmetry": 0.59, "Vzz_axis": "at 66° to its shortest bond (to C)", "isotope": "49Ti", "quadrupole_coupling_size_MHz": 6.68, "highest_NQR_line_MHz": 1.38}, "C1": {"Vzz_1e21_V_per_m2": -0.54, "asymmetry": 0.82}, "C2": {"Vzz_1e21_V_per_m2": 0.44, "asymmetry": 0.42}, "S1": {"Vzz_1e21_V_per_m2": 2.77, "asymmetry": 0.29, "isotope": "33S", "quadrupole_coupling_size_MHz": 4.65, "highest_NQR_line_MHz": 2.36}, "S2": {"Vzz_1e21_V_per_m2": 2.77, "asymmetry": 0.29, "isotope": "33S", "quadrupole_coupling_size_MHz": 4.65, "highest_NQR_line_MHz": 2.36}}}, "structure": {"cell": {"a": 9.808, "b": 5.661, "c": 11.981, "beta": 105.81}, "sites": [["Hf", "8f", 0.0491, 0.0832, 0.8967], ["Ti", "8f", 0.1157, 0.4176, 0.0965], ["Ti", "8f", 0.2175, 0.4164, 0.4034], ["C", "4c", 0.25, 0.25, 0], ["C", "8f", 0.0851, 0.2556, 0.5], ["S", "4e", 0, 0.5701, 0.25], ["S", "8f", 0.1734, 0.0901, 0.2503]], "relaxed_in": "r²SCAN", "starting_structure": "a calculated one from the Open Quantum Materials Database"}, "ground_state": {"method": "r²SCAN", "program": "dft", "energy_above_hull_meV_per_atom": 17, "magnetic_order": "none"}, "notes_on_the_results": {"notes": ["At Hf, C1, C2, S1 and S2, a coarser mesh of k-points may change the gradient by up to a quarter, or by 0.04 × 10²¹ V/m² where it is small.", "Where the asymmetry is near 1, Vzz's sign and axis say little."]}, "run_times": {"this_property": ["r²SCAN single point with electric field gradients, 2 runs (24 atoms): 24 s (576 k-points) and 28 s (288 k-points) on 16 vCPUs (AMD EPYC)."]}}